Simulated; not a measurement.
{"formula": "Ca5In2", "space_group": "Ibam", "property": "Bader charges", "method": {"name": "r²SCAN, with Bader's analysis of the density", "program": "our DFT code", "known_error": "In our tests on over 100 crystals, our DFT code's and VASP's mean charges of an element differed by 0.01 e in the median, and by about 0.3 e at most, in perchlorates, where our DFT code's match a calculation with all the electrons."}, "notes": ["Sites are numbered by element in the order of the structure's list, and are given only where an element's atoms differ by 0.05 e or more.", "A Bader charge is not an oxidation state: in a salt it's usually smaller, and in an alloy it also counts how the atoms share the space.", "Our own script averages the atoms' charges, and gives any maximum of the density on a bond between two like atoms of a non-metal or metalloid to those atoms.", "Electrons between the atoms, as in an electride, count as an atom's unless the density has a maximum there."], "values": {"mean_charges_e": {"Ca": 1.23, "In": -3.07}, "charges_of_unlike_sites_e": {"Ca1": 1.19, "Ca2": 1.25, "Ca3": 1.22}, "mean_basin_volumes_Å3": {"Ca": 18.7, "In": 69.5}}, "structure": {"cell": {"a": 7.971, "b": 16.1, "c": 7.245}, "sites": [["Ca", "4a", 0, 0, 0.25], ["Ca", "8g", 0, 0.2336, 0.25], ["Ca", "8j", 0.1504, 0.4172, 0], ["In", "8j", 0.2461, 0.6232, 0]], "relaxed_in": "r²SCAN", "starting_structure": "a calculated one from the Alexandria database"}, "ground_state": {"method": "r²SCAN", "program": "our DFT code", "energy_above_hull_meV_per_atom": 12, "magnetic_order": "none"}, "run_times": {"this_property": ["Our DFT code, r²SCAN single point with Bader charges (14 atoms, 200 k-points): 14 s on 16 vCPUs (AMD EPYC)."]}}